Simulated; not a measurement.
{"formula": "La2CuGeN", "space_group": "P2_1/m", "property": "Bader charges", "method": {"name": "r²SCAN, with Bader's analysis of the density", "program": "our DFT code", "known_error": "In our tests on over 100 crystals, our DFT code's and VASP's mean charges of an element differed by 0.01 e in the median, and by about 0.3 e at most, in perchlorates, where our DFT code's match a calculation with all the electrons."}, "notes": ["A Bader charge is not an oxidation state: in a salt it's usually smaller, and in an alloy it also counts how the atoms share the space.", "Our own script averages the atoms' charges, and gives any maximum of the density on a bond between two like atoms of a non-metal or metalloid to those atoms.", "Electrons between the atoms, as in an electride, count as an atom's unless the density has a maximum there."], "values": {"mean_charges_e": {"La": 1.63, "Cu": -0.2, "Ge": -1.37, "N": -1.68}, "mean_basin_volumes_Å3": {"La": 22.4, "Cu": 16.2, "Ge": 30.4, "N": 15.4}}, "structure": {"cell": {"a": 6.688, "b": 4.014, "c": 8.346, "beta": 107.59}, "sites": [["La", "2e", 0.2021, 0.25, 0.3862], ["La", "2e", 0.2143, 0.25, 0.9618], ["Cu", "2e", 0.5405, 0.25, 0.753], ["Ge", "2e", 0.6769, 0.25, 0.304], ["N", "2e", 0.8469, 0.25, 0.8354]], "relaxed_in": "r²SCAN", "starting_structure": "a calculated one from the Alexandria database"}, "ground_state": {"method": "r²SCAN", "program": "our DFT code", "energy_above_hull_meV_per_atom": 78, "magnetic_order": "none"}, "run_times": {"this_property": ["Our DFT code, r²SCAN single point with Bader charges (10 atoms, 420 k-points): 13 s on 16 vCPUs (AMD EPYC)."]}}